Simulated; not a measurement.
{"formula": "Pt2AuTe3", "space_group": "P-3m1", "property": "relaxed structure and formation energy", "method": {"name": "r²SCAN", "program": "our DFT code", "known_error": "On compounds other than oxides and halides in our tests, it missed measured formation enthalpies by 0.06 eV per atom and volumes by 1.6% on average. Its competing phases and elements may have used any of our builds. Put on one zero, their energies agreed within 0.13 meV per atom in nine of ten, but about one magnetic run in fifty ended in another state."}, "notes": ["A learned potential took the relaxation's first steps, and DFT finished it. No distortion of lower symmetry was looked for, except any that an order of spins or orbitals brings, so the crystal may be unstable against one.", "The values with spin–orbit coupling rest on a further run, with no atom moved. All the others leave it out. In our tests on six compounds, our DFT code and VASP differed by 0.01 eV per atom on average in the coupling's effect on the formation energy.", "The hull is built from a list of measured and predicted phases of these elements, in the same method. Most of those were relaxed by a learned potential and then loosely by DFT, which in a few left the potential's cell as it was.", "In our tests the cohesive energies of 22 transition metals missed by 0.4 eV per atom on average, and a compound carries its elements' errors in proportion.", "The states at the Fermi level are averaged over about 0.1 eV.", "A label such as Pt1 counts that element's sites, in the structure's order.", "The formation energy is relative to fcc Pt, fcc Au and trigonal Te.", "Our list of phases has no other structure of this formula, so none was compared."], "structure": {"cell": {"a": 7.928, "c": 5.223}, "sites": [["Pt", "1a", 0, 0, 0], ["Pt", "3e", 0.5, 0, 0], ["Au", "2d", "1/3", "2/3", 0.3259], ["Te", "6i", 0.1751, 0.8249, 0.7421]], "relaxed_in": "r²SCAN", "before_relaxation": {"source": "a calculated one from the Alexandria database", "space_group": "P-3m1", "cell": {"a": 7.988, "c": 5.241}, "sites": [["Pt", "1a", 0, 0, 0], ["Pt", "3e", 0.5, 0, 0], ["Au", "2d", "1/3", "2/3", 0.3279], ["Te", "6i", 0.1747, 0.8253, 0.7423]]}}, "values": {"formation_energy_eV_per_atom": -0.287, "energy_above_hull_meV_per_atom": 64, "cohesive_energy_eV_per_atom": 3.89, "band_gap_eV": 0.0, "states_at_fermi_level_per_eV_per_atom": 0.36, "unenhanced_sommerfeld_coefficient_mJ_per_K2_per_mol_of_atoms": 0.84, "density_g_per_cm3": 11.33, "volume_Å3_per_atom": 23.69, "magnetic_order": "none", "formation_energy_with_spin_orbit_eV_per_atom": -0.255, "band_gap_with_spin_orbit_eV": 0.0, "states_at_fermi_level_with_spin_orbit_per_eV_per_atom": 0.38, "dimensions_of_bonding": 3, "is_polar": false, "nearest_neighbours_Å": {"Pt–Te": 2.61, "Pt–Au": 2.85}, "neighbours": {"Pt1": "6 Te at 2.76 Å [PtTe₆ octahedron, angles 82 to 98°]", "Pt2": "4 Te at 2.61 Å and 2 Au at 2.85 Å", "Au": "3 Pt at 2.85 Å and 3 Te at 3.07 Å", "Te": "3 Pt (2 at 2.61 and 1 at 2.76 Å) and 1 Au at 3.07 Å"}, "shortest_distances_of_other_pairs_Å": {"Pt–Pt": 3.96}, "lowest_mixture_of_other_formulas": [{"formula": "Pt2Te3", "space_group": "R-3m", "share_of_atoms": 0.833, "formation_energy_eV_per_atom": -0.421, "structure_is_from": "the Materials Project"}, {"formula": "Au", "share_of_atoms": 0.167}], "energy_above_that_mixture_meV_per_atom": 64}, "notes_on_the_results": {"notes": ["Through its 6 Te, Pt1 shares edges with 6 Pt, and corners with 6 Au. Through its 4 Te, Pt2 shares edges with 2 Pt and 2 Au, and corners with 4 Pt (Pt–Te–Pt 99°). Through its 3 Te, Au shares edges with 3 Pt, and corners with 3 Pt.", "No lower state came from starting with parallel spins."]}, "run_times": {"relaxation_and_ground_state": ["The learned potential PET-MAD, first guess at the structure, which DFT may not use (12 atoms): 9 s on 4 vCPUs (AMD EPYC).", "Our DFT code, r²SCAN single point, 4 runs (12 atoms): from 15 s (144 k-points, light settings) to 35 s (144 k-points, spin-polarised, light settings) on 4 vCPUs (Intel Xeon), summing to 96 s.", "Our DFT code, r²SCAN single point (12 atoms, 480 k-points): 10 s on 16 vCPUs (AMD EPYC).", "Our DFT code, r²SCAN relaxation (12 atoms, 175 k-points, 4 steps): 8 s on 16 vCPUs (AMD EPYC).", "Our DFT code, r²SCAN single point with band energies (12 atoms, 200 k-points, bands at 132 k-points): 10 s on 16 vCPUs (AMD EPYC).", "Our DFT code, r²SCAN single point with density of states (12 atoms, 72 k-points, 576-point k-mesh for the density of states): 7 s on 16 vCPUs (AMD EPYC).", "Our DFT code, r²SCAN+SOC single point with density of states (12 atoms, 72 k-points, 576-point k-mesh for the density of states): 21 s on 16 vCPUs (AMD EPYC).", "Together these used 22 vCPU-minutes."]}}